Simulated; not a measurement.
{"step": "Ta(NH3)F4* → Ta(NH2)F4* + H*", "face": "ε-TaN(10-11)", "about": "Part of a network of reactions for the thermal atomic layer deposition of TaN on itself. The slab was cut from the crystal at rev-vdW-DF2's lattice (a = 5.210, c = 2.913 Å), and is 9.2 Å thick, with its lowest 58% of atoms held and N outermost. In rev-vdW-DF2 it had the lowest surface energy of 12 endings with the film's own formula, of 4 low-index faces that aren't polar, each in its smallest cell. In rev-vdW-DF2's tests of this slab with Cl, CO and an adatom, a finer k-mesh than the energies' moved an energy of adsorption by up to 0.02 eV (0.7%), a wider cell (where the site was the same) by 0.006 eV (0.3%), and more held layers by 0.03 eV (1.1%), where the percentages are of those energies' mean size. Vibrations are taken on a rigid slab, so by the reduced mass the stretch of a bond to one of its N, other than H's, can be a quarter or more too low. The film is taken to be this form of the crystal, though it may grow in another, or be amorphous.", "method": "Plane-wave PAW DFT in our DFT code. rev-vdW-DF2 made the structures and vibrations, from starts that learned potentials proposed, and r²SCAN+rVV10, optB88-vdW and RPBE are single points on those structures. optB88-vdW is close kin to rev-vdW-DF2, so their agreement shows little, and RPBE has no dispersion, so it binds large fragments too weakly. A star marks what is adsorbed. Each fragment is alone in its cell on a clean face, where a film that grows is crowded and rough. Energies are electronic, with no zero-point energy unless they say so. The slab is Ta48N48, with its lowest 56 atoms held, in a cell of 1.12 nm² by 27.5 Å, with a dipole correction. Its k-mesh is 2×2 shifted for structures and 3×3 shifted for energies, which are extrapolated from a Gaussian smearing of 0.2 eV. Each energy had a search for lower electronic states. rev-vdW-DF2's also tested for a magnet, and the other methods have spin only where it found one. Wavenumbers are with the slab held still, so by the reduced mass the stretch of a bond to one of its atoms is too low, by up to about half where that atom is much the lighter. Reactants and products are each at their lowest found, and apart, from runs that aren't among those timed here. Atoms count as bonded within 1.22 times the sum of their covalent radii plus 0.1 Å, and hollows of different stacking aren't told apart.", "search": "The learned potential PET-MAD began 18 scans and 40 guesses with the bonds half made, and refined the lowest, which it also tried at 24 other places. Another learned potential climbed from 32 copies of the lowest tops. DFT tried 4 of the lowest paths, and a lower one may exist. Moves between sites and conformers are taken to be faster than the step. One calculator jumped between all these structures, which is the likely cause of any warning on its trajectory's energy.", "known_errors": ["Against 15 barriers of small molecules on Ru, Rh, Ir and NiAl, derived from measurements (three are those of functionals that match molecular beams, one of them RPBE), the mean absolute error was 0.41 eV (46% of the mean size) in rev-vdW-DF2, 0.50 (55%) in r²SCAN+rVV10, 0.35 (39%) in optB88-vdW and 0.16 (18%) in RPBE. On average rev-vdW-DF2 put the 7 from the gas 0.56 eV (77%) too low, the 5 splittings on the surface 0.29 eV (31%) too low and the 3 recombinations 0.28 eV (22%) too high. In rev-vdW-DF2, 29 differences between them of over 0.2 eV (0.87 on average) were 58% off, and 86% had the right sign. So rev-vdW-DF2 missed our pass mark (0.2 eV and 25%, with differences under 50% off and 85% right in sign). RPBE met it. Trends between faces are barely tested. No measured case had a halogen, a precursor or a large ligand, or was on Mo or a silicide.", "In all 26 whole reactions that were checked against tabulated enthalpies (of metal halides, carbonyls and RuO₄), all four methods put the way from the gaseous precursor to the film too far uphill, by a mean 1.6 to 1.9 eV a molecule (47% to 57% of the mean size). Their spread doesn't show this error, and how it's shared among the steps is unknown.", "A random 162 steps were searched again on PET-MAD alone, about three times as hard and from another seed. In rev-vdW-DF2 its top was over 0.1 eV lower (about 14% of a typical barrier) in 24, and that much higher in 11. Only 10 of the lower ones were converged saddles that lead to the products, and those were at most 0.5 eV lower.", "As a test of the program alone, VASP made r²SCAN+rVV10 single points on the same structures for 1099 steps of smaller fragments without spin. Its barriers differed from our DFT code's by a mean 0.004 eV (0.6% of their mean size), and by at most 0.03."], "outcome": "The top is a saddle that was converged on DFT's forces, with a negative curvature along its mode. DFT relaxations from its two sides gave the structures before and after it. Those could stop at 0.05 eV/Å, so either may be a shelf and no true minimum.", "top_above_the_reactants_eV": {"rev-vdW-DF2": 1.16, "r²SCAN+rVV10": 1.22, "optB88-vdW": 1.23, "RPBE": 1.26, "range": "0.10 eV, 8% of their mean size (0.07 eV without RPBE)"}, "reaction_energy_eV": {"rev-vdW-DF2": -1.08, "r²SCAN+rVV10": -1.13, "optB88-vdW": -1.09, "RPBE": -0.96, "range": "0.17 eV, 16% of their mean size (0.05 eV without RPBE)", "signs": "agree"}, "rates": {"about": "By transition-state theory, at kT/h over the highest in free energy of the top and the two sides, with no tunnelling, diffusion or count of equivalent paths. Where two fragments meet, a constant is per site, and is to be multiplied by both coverages. The adsorbate's atoms vibrate harmonically on a rigid slab, with imaginary modes and those under 50 cm⁻¹ raised to that, which understates the entropy of what is loosely bound.", "°C": [200, 300, 400], "forward": {"rev-vdW-DF2_zero_point_change_to_the_top_eV": -0.15, "rev-vdW-DF2_prefactor_over_the_top_at_300_°C_per_s": "1.1e+12", "log10_rate_constant_per_s": {"rev-vdW-DF2": [1.3, 3.1, 4.5], "r²SCAN+rVV10": [0.6, 2.6, 4.0], "optB88-vdW": [0.5, 2.5, 3.9], "RPBE": [0.1, 2.2, 3.7], "range": [1.2, 0.9, 0.8], "range_without_RPBE": [0.8, 0.6, 0.6]}}, "backward": {"rev-vdW-DF2_zero_point_change_to_the_top_eV": -0.04, "rev-vdW-DF2_prefactor_over_the_top_at_300_°C_per_s": "9.3e+12", "log10_rate_constant_per_s": {"rev-vdW-DF2": [-10.5, -6.4, -3.5], "r²SCAN+rVV10": [-11.7, -7.3, -4.3], "optB88-vdW": [-11.3, -7.0, -4.0], "RPBE": [-10.4, -6.3, -3.3], "range": [1.3, 1.0, 1.0], "range_without_RPBE": [1.2, 0.9, 0.8]}}}, "in_rev-vdW-DF2": {"apart": {"Ta(NH3)F4*": "Ta to 1 N and 4 Ta; F to 1 Ta (×3)", "Ta(NH2)F4*": "Ta to 1 N and 4 Ta; F to 1 Ta (×2); N to 1 Ta", "H*": "H to 2 Ta"}, "along_the_path": {"before": {"eV_against_the_top_on_the_structures_mesh": -0.82, "parting_N6–H7_Å": 1.03, "bonded": "Ta to 1 N and 3 Ta; F to 1 Ta (×2)"}, "top": {"eV_against_the_top_on_the_structures_mesh": 0.0, "parting_N6–H7_Å": 1.3, "bonded": "Ta to 1 N and 4 Ta; F to 1 Ta (×2); N to 1 Ta; H to 1 N and 1 Ta"}, "after": {"eV_against_the_top_on_the_structures_mesh": -1.17, "parting_N6–H7_Å": 2.54, "bonded": "Ta to 1 N and 4 Ta; F to 1 Ta (×2); N to 1 Ta; H to 1 N"}}, "at_the_top": {"bonds_to_the_slab_Å": {"Ta1–N(s)": [2.15], "Ta1–Ta(s)": [2.88, 3.08, 3.4, 3.43], "F3–Ta(s)": [2.12], "F4–Ta(s)": [2.07], "N6–Ta(s)": [2.38], "H7–N(s)": [1.32], "H7–Ta(s)": [2.11]}, "own_bonds_Å": {"Ta1–F2": 1.89, "Ta1–F3": 2.09, "Ta1–F4": 2.21, "Ta1–F5": 1.94, "Ta1–N6": 2.39, "N6–H7": 1.3, "N6–H8": 1.03, "N6–H9": 1.03}, "bader_charge_e": -0.45, "bader_charges_e": {"Ta1": 2.3, "F2": -0.65, "F3": -0.72, "F4": -0.73, "F5": -0.67, "N6": -1.23, "H7": 0.46, "H8": 0.41, "H9": 0.39}, "work_function_eV": {"clean": 4.28, "with_it": 4.84}, "d_band_centre_of_the_bonded_atoms_when_clean_eV": 0.9, "largest_move_of_a_slab_atom_Å": 0.2, "wavenumbers_cm-1": "1307i 75 93 106 129 146 164 180 224 240 268 301 342 366 413 435 471 483 560 605 734 836 1312 1468 1564 3328 3411", "structure_Å": "Ta1 0.00 0.00 1.44; F2 1.67 0.69 2.01; F3 -0.77 -1.94 1.55; F4 -0.63 2.12 1.48; F5 -0.45 0.05 3.33; N6 -2.38 0.22 1.55; H7 -3.40 0.81 1.01; H8 -2.30 0.90 2.32; H9 -2.71 -0.66 1.96; Ta(s) 0.81 0.29 -1.30; Ta(s) -2.55 0.21 -0.83; Ta(s) -0.47 -2.33 -0.51; Ta(s) -0.37 2.80 -0.46; N(s) 1.20 -1.22 0.13; N(s) -4.18 1.26 0.05"}}, "run_times": ["a search for a fragment's poses with the learned potential PET-MAD (105 atoms): 1,215 s on 16 vCPUs (Intel Xeon).", "a search for a step's saddles with the learned potential PET-MAD (105 atoms): 1,255 s on 16 vCPUs (AMD EPYC).", "rev-vdW-DF2 search for a saddle and its ends in our DFT code, with the learned potential PET-MAD choosing the steps, 2 runs (105 atoms): 1,034 to 2,017 s each on 16 vCPUs (AMD EPYC).", "rev-vdW-DF2 relaxation of a slab in our DFT code (96 atoms): 72 s on 16 vCPUs (AMD EPYC).", "rev-vdW-DF2 single point on a slab in our DFT code, with a search for lower electronic states, 3 runs (96 to 105 atoms): 88 to 2,111 s each on 16 vCPUs (AMD EPYC, Intel Xeon).", "r²SCAN+rVV10 single point on a slab in our DFT code, with a search for lower electronic states, 2 runs (96 to 105 atoms): 280 to 1,173 s each on 16 vCPUs (AMD EPYC, Intel Xeon).", "optB88-vdW single point on a slab in our DFT code, with a search for lower electronic states, 2 runs (96 to 105 atoms): 127 to 128 s each on 16 vCPUs (AMD EPYC, Intel Xeon).", "RPBE single point on a slab in our DFT code, with a search for lower electronic states, 2 runs (96 to 105 atoms): 103 to 126 s each on 16 vCPUs (AMD EPYC, Intel Xeon).", "searches for saddles and their ends with a learned potential, and not DFT (105 atoms): 18 s on one shared H100.", "rev-vdW-DF2 force constants of an adsorbate by finite differences in our DFT code, 2 runs (105 atoms): 636 to 2,463 s each on 16 vCPUs (AMD EPYC, Intel Xeon)."]}